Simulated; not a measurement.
{"formula": "Al3.75Ni0.25C3", "space_group": "R-3m", "property": "random alloy", "of": {"alloy": "(Al1-xNix)4C3", "x": 0.062}, "method": {"name": "r²SCAN on a special quasirandom cell of 56 atoms, at 0 K and without the entropy of mixing", "program": "The DFT code, and icet 4.0 for the arrangement", "known_error": "We have no test on such alloys, and in our tests on eight alloys of two metals, the mixing energy missed the measured or fitted one by 17 meV per atom on average, and by 48 in Cu–Au."}, "notes": ["In our tests two codes' mixing energies differed by up to 1.3 meV per atom, which here would be 0.04 eV in the interaction parameter.", "In our tests on metals, r²SCAN made strong magnets' moments 14% too large on average, and gave moments to many that have no magnetic order, which can also shift a mixing energy.", "The cell holds only 2 Ni atoms, so it is a rough stand-in for a random alloy.", "The distances are means over each shared site's 4 nearest atoms.", "Ni could take 2 kinds of site, and which it prefers wasn't sought.", "The formation energy is relative to fcc Al, ferromagnetic fcc Ni and graphite."], "caution": "Some of these results are doubtful; see the notes after them.", "structure": {"cell": {"a": 3.333, "c": 24.943}, "sites": [[{"Al": 0.938, "Ni": 0.062}, "6c", 0, 0, 0.1301], [{"Al": 0.938, "Ni": 0.062}, "6c", 0, 0, 0.2942], ["C", "3a", 0, 0, 0], ["C", "6c", 0, 0, 0.2168]], "relaxed_in": "r²SCAN", "starting_structure": "one between the relaxed Al4C3 and Ni4C3, both begun in the structure of Al4C3, which is a measured one from the Crystallography Open Database"}, "values": {"mixing_energy_meV_per_atom": 51.0, "interaction_parameter_eV_per_shared_site": 1.523, "formation_energy_eV_per_atom": -0.116, "net_spin_moment_μB_per_atom": 0.07, "mean_sizes_of_spin_moments_in_atomic_spheres_μB": {"Ni": 1.18}, "density_g_per_cm3": 3.15, "volume_Å3_per_atom": 11.43, "volume_above_vegards_law_percent": 0.7, "mean_nearest_neighbour_distances_Å": {"Al–C": 2.05, "Ni–C": 2.08}}, "ground_state": {"method": "r²SCAN", "program": "dft", "energy_above_hull_meV_per_atom": 127}, "notes_on_the_results": {"notes": ["The cell has no gap in r²SCAN, so HSE06 wasn't run.", "By a learned potential, Ni4C3 would distort in this structure and gain 50 meV per atom. Its energy and volume leave that out, while the alloy's cell was free to distort, so the mixing energy may be too low, and the departure from Vegard's law may be the distortion's.", "Among measured and predicted phases the hull is of Al4C3 (R-3m), Ni2Al3 (P-3m1) and C, and lies 76 meV per atom below the end members in this structure, from which the mixing energy is taken.", "The mixing energy takes the end members on the cell's own k-points, and would be 51.0 meV per atom with them on their usual meshes. In our tests on small cells of metals, the k-points left errors of up to 4 meV per atom in the mixing energy.", "Neither end member was found to have moments, and the cell was started with parallel spins on Ni. Another cell, which was started without spin, gave a mixing energy of 64.5 meV per atom, at x = 0.0625. No other start was tried, so a lower state may exist.", "The structure is the supercell's average, in Al4C3's symmetry, and the atoms lie up to 0.11 Å from its sites. A learned potential took the relaxation's first steps, and DFT finished it."]}, "run_times": {"this_property": ["r²SCAN single point, 2 runs (7 atoms): 3 s (121 k-points, spin-polarised) and 3 s (578 k-points) on 4 vCPUs (AMD EPYC).", "r²SCAN relaxation (7 atoms, 121 k-points, 5 steps): 3 s on 4 vCPUs (AMD EPYC).", "r²SCAN single point with band energies, 2 runs (7 atoms, 121 k-points): 3 s (bands at 95 k-points) and 9 s (bands at 22 k-points) on 4 vCPUs.", "The learned potential PET-OMat, first guess at the structure, which DFT may not use (7 atoms): 7 s on 4 vCPUs (AMD EPYC).", "r²SCAN single point, 16 runs: from 4 s (7 atoms, 578 k-points, light settings) to 50 s (7 atoms, 1,200 k-points) on 4 vCPUs, summing to 5.2 min.", "r²SCAN single point, 3 runs: from 17 s (14 atoms, 392 k-points, spin-polarised, light settings) to 4.0 min (56 atoms, 150 k-points, spin-polarised) on 16 vCPUs (Intel Xeon), summing to 6.4 min.", "r²SCAN relaxation, 3 runs (7 atoms): from 8 s (256 k-points, 7 steps) to 25 s (722 k-points, 6 steps) on 4 vCPUs, summing to 41 s.", "r²SCAN relaxation, 3 runs: from 10 s (7 atoms, 1,350 k-points, 5 steps) to 4.0 min (56 atoms, 72 k-points, spin-polarised, 6 steps) on 16 vCPUs, summing to 7.8 min.", "r²SCAN single point with band energies (7 atoms, 722 k-points, bands at 319 k-points): 25 s on 4 vCPUs (Intel Xeon).", "The learned potential PET-OMat, relaxations of the shaken end members, with the choice of their supercell (56 atoms): 58 s on 4 vCPUs (Intel Xeon).", "icet and the learned potential PET-OMat, search for a special quasirandom structure, and its relaxation to start DFT from (56 atoms): 29 s on 4 vCPUs (Intel Xeon).", "r²SCAN relaxation, unconverged (56 atoms, 72 k-points, spin-polarised, 6 steps): 9.4 min on 16 vCPUs (Intel Xeon).", "Together these used 6.8 vCPU-hours.", "Its runs, timed or not, include those on its pure end members."]}}